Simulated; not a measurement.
{"formula": "LaPd5Sb", "space_group": "R-3", "property": "relaxed structure and formation energy", "method": {"name": "r²SCAN", "program": "dft", "known_error": "On alloys and other crystals with few anions or none in our tests, it missed measured formation enthalpies by 0.05 eV per atom and volumes by 1.5% on average. Its competing phases and elements may have used any of our builds. Put on one zero, their energies agreed within 0.13 meV per atom in nine of ten, but about one magnetic run in fifty ended in another state."}, "notes": ["A learned potential took the relaxation's first steps, and DFT finished it. No distortion of lower symmetry was looked for, except any that an order of spins or orbitals brings, so the crystal may be unstable against one.", "The values with spin–orbit coupling rest on a further run, with no atom moved. All the others leave it out.", "The hull is built from a list of measured and predicted phases of these elements, in the same method. Most of those were relaxed by a learned potential and then loosely by DFT, which in a few left the potential's cell as it was.", "In our tests the cohesive energies of 22 transition metals missed by 0.4 eV per atom on average, and a compound carries its elements' errors in proportion.", "The states at the Fermi level are averaged over about 0.1 eV.", "A label such as La1 counts that element's sites, in the structure's order.", "The formation energy is relative to double hcp La, fcc Pd (ferromagnetic in r²SCAN, unlike the real metal; the moments lower that metal by about 10 meV per Pd atom) and rhombohedral Sb.", "Our list of phases has no other structure of this formula, so none was compared."], "structure": {"cell": {"a": 5.362, "c": 31.419}, "sites": [["La", "3a", 0, 0, 0], ["La", "3b", 0, 0, 0.5], ["Pd", "6c", 0, 0, 0.1662], ["Pd", "6c", 0, 0, 0.3144], ["Pd", "18f", 0.0015, 0.4597, 0.5743], ["Sb", "6c", 0, 0, 0.396]], "relaxed_in": "r²SCAN", "before_relaxation": {"source": "a calculated one, made by putting other elements into a structure from the Materials Project or the Crystallography Open Database and relaxing it with the learned potential PET-OMat", "space_group": "R-3", "cell": {"a": 5.39, "c": 31.701}, "sites": [["La", "3a", 0, 0, 0], ["La", "3b", 0, 0, 0.5], ["Pd", "6c", 0, 0, 0.1662], ["Pd", "6c", 0, 0, 0.3131], ["Pd", "18f", 0.0017, 0.4528, 0.5736], ["Sb", "6c", 0, 0, 0.3943]]}}, "values": {"formation_energy_eV_per_atom": -0.687, "energy_above_hull_meV_per_atom": 15, "cohesive_energy_eV_per_atom": 4.54, "band_gap_eV": 0.0, "states_at_fermi_level_per_eV_per_atom": 0.31, "unenhanced_sommerfeld_coefficient_mJ_per_K2_per_mol_of_atoms": 0.74, "density_g_per_cm3": 10.1, "volume_Å3_per_atom": 18.62, "magnetic_order": "none", "formation_energy_with_spin_orbit_eV_per_atom": -0.682, "band_gap_with_spin_orbit_eV": 0.0, "states_at_fermi_level_with_spin_orbit_per_eV_per_atom": 0.31, "dimensions_of_bonding": 3, "is_polar": false, "nearest_neighbours_Å": {"Pd–Sb": 2.56, "Pd–Pd": 2.7, "La–Pd": 3.1}, "neighbours": {"La1": "12 Pd (6 at 3.15 and 6 at 3.29 Å)", "La2": "12 Pd (6 at 3.10 and 6 at 3.39 Å) and 2 Sb at 3.27 Å", "Pd1": "9 Pd (3 at 2.79, 3 at 2.83 and 3 at 3.10 Å) and 3 La at 3.10 Å", "Pd2": "1 Sb at 2.56 Å, 6 Pd (3 at 2.79 and 3 at 3.32 Å) and 3 La at 3.15 Å", "Pd3": "2 Sb at 2.63 and 3.05 Å, 7 Pd at 2.70 to 2.83 Å and 2 La at 3.29 and 3.39 Å", "Sb": "7 Pd (1 at 2.56, 3 at 2.63 and 3 at 3.05 Å) and 1 La at 3.27 Å [3 more La at 3.67 Å]"}, "lowest_mixture_of_other_formulas": [{"formula": "La8Pd24Sb", "space_group": "Pm-3m", "share_of_atoms": 0.393, "formation_energy_eV_per_atom": -0.854, "structure_is_by_analogy": true}, {"formula": "Pd20Sb7", "space_group": "R-3", "share_of_atoms": 0.321, "formation_energy_eV_per_atom": -0.439, "structure_is_from": "the Materials Project"}, {"formula": "LaPd4Sb", "space_group": "Cmmm", "share_of_atoms": 0.286, "formation_energy_eV_per_atom": -0.788, "structure_is_by_analogy": true}], "energy_above_that_mixture_meV_per_atom": 15}, "notes_on_the_results": {"notes": ["No lower state came from starting with parallel spins."]}, "run_times": {"relaxation_and_ground_state": ["The learned potential PET-MAD, first guess at the structure, which DFT may not use (14 atoms): 24 s on 4 vCPUs (AMD EPYC).", "r²SCAN single point, 5 runs (14 atoms): from 14 s (49 k-points, spin-polarised) to 30 s (392 k-points) on 4 vCPUs (Intel Xeon), summing to 1.9 min.", "r²SCAN relaxation (14 atoms, 196 k-points, 5 steps): 1.9 min on 4 vCPUs (AMD EPYC 7R43).", "r²SCAN single point with band energies (14 atoms, 242 k-points, bands at 148 k-points): 70 s on 4 vCPUs (Intel Xeon 6975P-C).", "r²SCAN single point with density of states (14 atoms, 98 k-points, 784-point k-mesh for the density of states): 56 s on 4 vCPUs (Intel Xeon Platinum 8488C).", "r²SCAN+SOC single point with density of states (14 atoms, 98 k-points, 784-point k-mesh for the density of states): 4 s on one H100 GPU.", "Together these used 25 vCPU-minutes and 4 s of an H100."]}}